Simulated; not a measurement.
{"formula": "Ba5(AsO4)3Cl", "space_group": "P6_3/m", "property": "spin–orbit splittings at the band edges", "method": {"name": "r²SCAN with spin–orbit coupling", "program": "dft", "known_error": "In our tests on 11 semiconductors with no atom heavier than tellurium, r²SCAN's split-off energies were typically 5% under the measured ones (in Carrier and Wei, arXiv:cond-mat/0403409), while its gaps are usually too narrow, and its spin splittings have had only one test against measurement (Sakano et al., arXiv:1205.3005)."}, "notes": ["The bands, and so the gap, were made self-consistent with spin–orbit coupling, with no atom moved.", "The crystal has an inversion, which with time reversal keeps every level twofold, so no band's spins are split.", "The remaining notes are on the crystal's structure and ground state.", "The gap in r²SCAN is typically 20 to 30% too narrow, by our tests."], "values": {"r²SCAN_gap_without_the_coupling_eV": 5.06, "r²SCAN_gap_with_the_coupling_eV": 5.06, "valence_top_at": "M", "conduction_bottom_at": "Γ", "valence_spin_splitting_meV": 0, "valence_spin_splitting_coefficient_α_eV_Å": 0, "conduction_spin_splitting_meV": 0, "conduction_spin_splitting_coefficient_α_eV_Å": 0}, "structure": {"cell": {"a": 10.588, "c": 7.754}, "sites": [["Ba", "4f", "1/3", "2/3", 0.0017], ["Ba", "6h", 0.0113, 0.2567, 0.25], ["As", "6h", 0.407, 0.3716, 0.25], ["O", "6h", 0.148, 0.6666, 0.25], ["O", "6h", 0.53, 0.1222, 0.25], ["O", "12i", 0.0937, 0.3564, 0.5739], ["Cl", "2b", 0, 0, 0]], "relaxed_in": "r²SCAN", "starting_structure": "a measured one from the Crystallography Open Database"}, "ground_state": {"method": "r²SCAN", "program": "dft", "energy_above_hull_meV_per_atom": 0, "magnetic_order": "none"}, "notes_on_the_results": {"notes": ["Without the coupling, neither edge is a threefold level that lies clear of the other bands, so no split-off energy is given."]}, "run_times": {"this_property": ["r²SCAN+SOC single point with band energies (42 atoms, 3×3×3 k-mesh, with a search for the band edges over many further k-points): 43 s on 16 vCPUs (AMD EPYC)."]}}